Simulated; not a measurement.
{"formula": "Sr2Ca6Mn7TiO24", "space_group": "P1", "property": "electric field gradients and quadrupole couplings", "method": {"name": "r²SCAN+U (U = 1.7 eV on Mn and 1.4 eV on Ti)", "program": "dft", "known_error": "In our tests on 74 crystals, none a known magnet or with a U, 83 quadrupole couplings lay typically 10% from the measured ones, but small ones can be far off, and in four salts with nearly degenerate d orbitals Fe's Mössbauer splittings were mostly 1.6 to 3 times too large."}, "notes": ["The gradients are for atoms at rest. Vzz is the tensor's principal value of largest size. A coupling is the size of eQVzz/h, for the isotope's tabulated quadrupole moment Q (Stone, IAEA, INDC(NDS)-0833, 2021). A site's number counts its element's sites in the structure's order.", "The gradients are those of the magnetic state, whose order, uneven filling of the orbitals or slight distortion can give a site a gradient or an asymmetry that the structure's symmetry forbids. Where it makes a site's atoms differ, the largest is given. An NQR line leaves out the hyperfine field of that order, which would split it.", "The remaining notes are on the crystal's structure and ground state.", "In our tests on oxides, the gap in r²SCAN with a U missed measured ones by 0.5 eV on average, and was about as often too wide as too narrow.", "r²SCAN+U can choose the wrong magnetic order, or give one to a crystal that really has none."], "caution": "Some of these results are doubtful; see the notes after them.", "values": {"sites": {"Sr1": {"Vzz_1e21_V_per_m2": -4.2, "asymmetry": 0.85, "isotope": "87Sr", "quadrupole_coupling_size_MHz": 31.0, "highest_NQR_line_MHz": 4.85}, "Sr2": {"Vzz_1e21_V_per_m2": -3.97, "asymmetry": 0.67, "isotope": "87Sr", "quadrupole_coupling_size_MHz": 29.3, "highest_NQR_line_MHz": 4.7}, "Ca1": {"Vzz_1e21_V_per_m2": -1.34, "asymmetry": 1.0, "isotope": "43Ca", "quadrupole_coupling_size_MHz": 1.32, "highest_NQR_line_MHz": 0.252}, "Ca2": {"Vzz_1e21_V_per_m2": -2.43, "asymmetry": 0.74, "isotope": "43Ca", "quadrupole_coupling_size_MHz": 2.39, "highest_NQR_line_MHz": 0.483}, "Ca3": {"Vzz_1e21_V_per_m2": -2.13, "asymmetry": 0.95, "isotope": "43Ca", "quadrupole_coupling_size_MHz": 2.11, "highest_NQR_line_MHz": 0.407}, "Ca4": {"Vzz_1e21_V_per_m2": 1.54, "asymmetry": 0.92, "isotope": "43Ca", "quadrupole_coupling_size_MHz": 1.52, "highest_NQR_line_MHz": 0.296}, "Ca5": {"Vzz_1e21_V_per_m2": -2.38, "asymmetry": 0.53, "isotope": "43Ca", "quadrupole_coupling_size_MHz": 2.34, "highest_NQR_line_MHz": 0.488}, "Ca6": {"Vzz_1e21_V_per_m2": -2.2, "asymmetry": 0.75, "isotope": "43Ca", "quadrupole_coupling_size_MHz": 2.17, "highest_NQR_line_MHz": 0.437}, "Mn1": {"Vzz_1e21_V_per_m2": -0.33, "asymmetry": 0.46, "Vzz_axis": "towards a neighbouring O", "isotope": "55Mn", "quadrupole_coupling_size_MHz": 2.62, "highest_NQR_line_MHz": 0.756}, "Mn2": {"Vzz_1e21_V_per_m2": -3.63, "asymmetry": 0.11, "Vzz_axis": "towards a neighbouring O", "isotope": "55Mn", "quadrupole_coupling_size_MHz": 29.0, "highest_NQR_line_MHz": 8.67}, "Mn3": {"Vzz_1e21_V_per_m2": -0.34, "asymmetry": 0.61, "Vzz_axis": "at 39° to its shortest bond (to O)", "isotope": "55Mn", "quadrupole_coupling_size_MHz": 2.72, "highest_NQR_line_MHz": 0.768}, "Mn4": {"Vzz_1e21_V_per_m2": 0.95, "asymmetry": 0.6, "Vzz_axis": "towards a neighbouring O", "isotope": "55Mn", "quadrupole_coupling_size_MHz": 7.58, "highest_NQR_line_MHz": 2.14}, "Mn5": {"Vzz_1e21_V_per_m2": -3.07, "asymmetry": 0.08, "Vzz_axis": "towards a neighbouring O", "isotope": "55Mn", "quadrupole_coupling_size_MHz": 24.5, "highest_NQR_line_MHz": 7.34}, "Mn6": {"Vzz_1e21_V_per_m2": 0.64, "asymmetry": 0.56, "Vzz_axis": "at 71° to its shortest bond (to O)", "isotope": "55Mn", "quadrupole_coupling_size_MHz": 5.09, "highest_NQR_line_MHz": 1.45}, "Mn7": {"Vzz_1e21_V_per_m2": -3.55, "asymmetry": 0.13, "Vzz_axis": "along b (towards a neighbouring O)", "isotope": "55Mn", "quadrupole_coupling_size_MHz": 28.3, "highest_NQR_line_MHz": 8.46}, "Ti": {"Vzz_1e21_V_per_m2": -0.49, "asymmetry": 0.86, "isotope": "49Ti", "quadrupole_coupling_size_MHz": 2.91, "highest_NQR_line_MHz": 0.574}, "O1": {"Vzz_1e21_V_per_m2": 6.68, "asymmetry": 0.09, "isotope": "17O", "quadrupole_coupling_size_MHz": 4.13, "highest_NQR_line_MHz": 1.24}, "O2": {"Vzz_1e21_V_per_m2": 11.5, "asymmetry": 0.09, "isotope": "17O", "quadrupole_coupling_size_MHz": 7.09, "highest_NQR_line_MHz": 2.12}, "O3": {"Vzz_1e21_V_per_m2": 11.3, "asymmetry": 0.09, "isotope": "17O", "quadrupole_coupling_size_MHz": 7.02, "highest_NQR_line_MHz": 2.1}, "O4": {"Vzz_1e21_V_per_m2": 11.6, "asymmetry": 0.07, "isotope": "17O", "quadrupole_coupling_size_MHz": 7.18, "highest_NQR_line_MHz": 2.15}, "O5": {"Vzz_1e21_V_per_m2": 11.4, "asymmetry": 0.07, "isotope": "17O", "quadrupole_coupling_size_MHz": 7.03, "highest_NQR_line_MHz": 2.11}, "O6": {"Vzz_1e21_V_per_m2": 11.7, "asymmetry": 0.06, "isotope": "17O", "quadrupole_coupling_size_MHz": 7.26, "highest_NQR_line_MHz": 2.18}, "O7": {"Vzz_1e21_V_per_m2": 11.3, "asymmetry": 0.06, "isotope": "17O", "quadrupole_coupling_size_MHz": 7.01, "highest_NQR_line_MHz": 2.1}, "O8": {"Vzz_1e21_V_per_m2": 11.2, "asymmetry": 0.04, "isotope": "17O", "quadrupole_coupling_size_MHz": 6.94, "highest_NQR_line_MHz": 2.08}, "O9": {"Vzz_1e21_V_per_m2": 11.4, "asymmetry": 0.09, "isotope": "17O", "quadrupole_coupling_size_MHz": 7.07, "highest_NQR_line_MHz": 2.12}, "O10": {"Vzz_1e21_V_per_m2": 7.17, "asymmetry": 0.16, "isotope": "17O", "quadrupole_coupling_size_MHz": 4.44, "highest_NQR_line_MHz": 1.32}, "O11": {"Vzz_1e21_V_per_m2": 11.3, "asymmetry": 0.07, "isotope": "17O", "quadrupole_coupling_size_MHz": 6.98, "highest_NQR_line_MHz": 2.09}, "O12": {"Vzz_1e21_V_per_m2": 11.2, "asymmetry": 0.09, "isotope": "17O", "quadrupole_coupling_size_MHz": 6.95, "highest_NQR_line_MHz": 2.08}, "O13": {"Vzz_1e21_V_per_m2": 11.3, "asymmetry": 0.19, "isotope": "17O", "quadrupole_coupling_size_MHz": 7.02, "highest_NQR_line_MHz": 2.09}, "O14": {"Vzz_1e21_V_per_m2": 7.14, "asymmetry": 0.16, "isotope": "17O", "quadrupole_coupling_size_MHz": 4.42, "highest_NQR_line_MHz": 1.32}, "O15": {"Vzz_1e21_V_per_m2": 11.1, "asymmetry": 0.13, "isotope": "17O", "quadrupole_coupling_size_MHz": 6.87, "highest_NQR_line_MHz": 2.05}, "O16": {"Vzz_1e21_V_per_m2": 6.67, "asymmetry": 0.19, "isotope": "17O", "quadrupole_coupling_size_MHz": 4.13, "highest_NQR_line_MHz": 1.23}, "O17": {"Vzz_1e21_V_per_m2": 11.7, "asymmetry": 0.06, "isotope": "17O", "quadrupole_coupling_size_MHz": 7.23, "highest_NQR_line_MHz": 2.17}, "O18": {"Vzz_1e21_V_per_m2": 6.77, "asymmetry": 0.21, "isotope": "17O", "quadrupole_coupling_size_MHz": 4.19, "highest_NQR_line_MHz": 1.25}, "O19": {"Vzz_1e21_V_per_m2": 11.2, "asymmetry": 0.07, "isotope": "17O", "quadrupole_coupling_size_MHz": 6.96, "highest_NQR_line_MHz": 2.09}, "O20": {"Vzz_1e21_V_per_m2": 6.83, "asymmetry": 0.07, "isotope": "17O", "quadrupole_coupling_size_MHz": 4.23, "highest_NQR_line_MHz": 1.27}, "O21": {"Vzz_1e21_V_per_m2": 11.2, "asymmetry": 0.19, "isotope": "17O", "quadrupole_coupling_size_MHz": 6.91, "highest_NQR_line_MHz": 2.06}, "O22": {"Vzz_1e21_V_per_m2": 11.5, "asymmetry": 0.09, "isotope": "17O", "quadrupole_coupling_size_MHz": 7.1, "highest_NQR_line_MHz": 2.13}, "O23": {"Vzz_1e21_V_per_m2": 11.8, "asymmetry": 0.09, "isotope": "17O", "quadrupole_coupling_size_MHz": 7.31, "highest_NQR_line_MHz": 2.19}, "O24": {"Vzz_1e21_V_per_m2": 11.0, "asymmetry": 0.17, "isotope": "17O", "quadrupole_coupling_size_MHz": 6.84, "highest_NQR_line_MHz": 2.04}}}, "structure": {"cell": {"a": 7.51, "b": 7.512, "c": 7.523, "alpha": 90.04, "beta": 90.04, "gamma": 90.05}, "sites": [["Sr", "1a", 0, 0, 0], ["Sr", "1a", 0.4973, 0.9791, 0.9815], ["Ca", "1a", 0.0003, 0.512, 0.4998], ["Ca", "1a", 0.0036, 0.0033, 0.501], ["Ca", "1a", 0.4952, 0.4809, 0.9721], ["Ca", "1a", 0.4983, 0.4732, 0.4763], ["Ca", "1a", 0.4996, 0.9783, 0.473], ["Ca", "1a", 0.9982, 0.5028, 0.0107], ["Mn", "1a", 0.249, 0.2431, 0.2417], ["Mn", "1a", 0.2493, 0.2441, 0.7361], ["Mn", "1a", 0.2489, 0.7385, 0.243], ["Mn", "1a", 0.2488, 0.7396, 0.7371], ["Mn", "1a", 0.7487, 0.2428, 0.2413], ["Mn", "1a", 0.7487, 0.7385, 0.2429], ["Mn", "1a", 0.7489, 0.74, 0.7367], ["Ti", "1a", 0.7494, 0.2437, 0.736], ["O", "1a", 0.0035, 0.2663, 0.6992], ["O", "1a", 0.2117, 0.7705, 0.4902], ["O", "1a", 0.2157, 0.2755, 0.989], ["O", "1a", 0.2203, 0.9914, 0.7596], ["O", "1a", 0.2215, 0.4904, 0.276], ["O", "1a", 0.273, 0.9903, 0.2193], ["O", "1a", 0.2792, 0.7078, 0.991], ["O", "1a", 0.2824, 0.4928, 0.7045], ["O", "1a", 0.2894, 0.2111, 0.4882], ["O", "1a", 0.4948, 0.2269, 0.7698], ["O", "1a", 0.4984, 0.2753, 0.2067], ["O", "1a", 0.4989, 0.7176, 0.28], ["O", "1a", 0.4988, 0.7735, 0.7049], ["O", "1a", 0.7121, 0.2114, 0.4841], ["O", "1a", 0.7173, 0.7031, 0.991], ["O", "1a", 0.72, 0.4967, 0.7032], ["O", "1a", 0.7247, 0.9899, 0.2152], ["O", "1a", 0.7745, 0.9877, 0.7617], ["O", "1a", 0.7761, 0.4908, 0.2794], ["O", "1a", 0.7793, 0.2741, 0.9931], ["O", "1a", 0.7886, 0.7757, 0.4901], ["O", "1a", 0.9995, 0.2152, 0.2751], ["O", "1a", 0.9993, 0.7531, 0.2095], ["O", "1a", 0.9996, 0.7015, 0.7701]], "relaxed_in": "r²SCAN+U (U = 1.7 eV on Mn and 1.4 eV on Ti)", "starting_structure": "a calculated one from the Materials Project"}, "ground_state": {"method": "r²SCAN+U", "program": "dft", "energy_above_hull_meV_per_atom": 27, "magnetic_order": "ferrimagnetic"}, "notes_on_the_results": {"notes": ["By Löwdin's projections, Mn2's d orbitals hold 4.98 electrons, and dxy + dx²−y² − (dxz + dyz)/2 − dz² is −0.02, with z along the axis of Vzz; Mn5's d orbitals hold 4.98 electrons, and dxy + dx²−y² − (dxz + dyz)/2 − dz² is −0.02, with z along the axis of Vzz; Mn7's d orbitals hold 4.98 electrons, and dxy + dx²−y² − (dxz + dyz)/2 − dz² is −0.01, with z along the axis of Vzz. These counts move charge from anions to cations, so they compare only between sites with like neighbours, and to about 0.03 electron. A positive imbalance makes Vzz more positive, but uneven p orbitals, which aren't counted, often outweigh it.", "Where the asymmetry is near 1, Vzz's sign and axis say little.", "The remaining notes are on the crystal's structure and ground state.", "The crystal's relaxation began in space group Amm2 with 40 atoms in the primitive cell, and didn't keep that symmetry."]}, "run_times": {"this_property": ["r²SCAN+U single point with electric field gradients (80 atoms, 50 k-points, spin-polarised): 7.5 min on 16 vCPUs (AMD EPYC).", "r²SCAN+U single point (80 atoms, 50 k-points, spin-polarised): 23 min on 16 vCPUs (Intel Xeon).", "Together these used 8.2 vCPU-hours."]}}